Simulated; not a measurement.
{"what": "The passage of one H₂S molecule from the gas through graphene with a six-atom hole (one ring).", "series": ["Gases through graphene with a six-atom hole (one ring) (the gas changes)", "H₂S through openings in graphene (the opening changes)", "H₂S through sheets with a six-atom hole (one ring) (the sheet changes)"], "method": "Plane-wave PAW DFT in VASP 6.6.1, with Gaussian smearing of 0.05 eV, and a correction of the energy for the cell's dipole. Structures, and every value that names no other method, are from r²SCAN+rVV10 on a shifted 2×2 k-mesh, at its own lattice constant. Structures, paths and vibrations are on quicker settings (450 eV, coarser grids and softer datasets), and the values under energies are single points at 500 eV. At each minimum and top the next lower total moment was tried too. So was the next higher, if the free guest and the empty sheet have that much, if moments were opposed, or if the gap for turning a spin was under 1.2 eV. Where a low-lying state had two or more unpaired electrons on separate atoms, one start with those opposed was tried as well. The values of HSE06+D3(BJ), rev-vdW-DF2, RPBE+D3(0) are single points at those structures, from r²SCAN+rVV10's lowest spin state and any of another total within 0.4 eV, and not their own minima or saddles. D3 is added by the library dftd3, with no three-body term. Each value under energies includes the change that r²SCAN+rVV10 gave on a shifted 4×4 k-mesh. The periodic cell is neutral, with one guest, and the sheet free-standing, with no substrate or field. Spin is collinear, with no spin–orbit coupling. Energies are static, with no zero-point or thermal terms, except where they say so.", "search": "The learned potential PET-MAD-S 1.6 proposed the structures. It relaxed the gas from 36 random places and turns within the sheet, each at a fixed height and within 3.0 Å of the defect's middle, and from ten above it. From 0 of the lowest of those in which the gas and the sheet stayed whole, it pulled the gas out to both sides, which gave no whole way through. For its well, r²SCAN+rVV10 also relaxed the gas from just over that middle, in two turns. Minima were relaxed in r²SCAN+rVV10 with every atom free and the cell fixed. No way was tried on which the gas comes out in pieces or changes atoms with the sheet, and reactions weren't searched for, so a lower route or minimum may exist.", "lab_check": "This kind missed four of its five marks against measurements, in r²SCAN+rVV10, one of them only for want of two rates. The barriers out of bilayer silica's cage for Ar, Kr and Xe are 1% under, 11% over and 22% over those that we infer from release temperatures on Ru (Zhong et al., Adv. Funct. Mater. 29, 1806583), so their rise from Ar to Xe is 57% too steep. Ten wells on graphene are 19% deeper in all than values scaled from graphite's, and neon's twice as deep. Three wells' heights are within 4%. Of twelve measured limits on rates through perfect sheets, ten are met, and for two we have no rate. We found no measured barrier for a known vacancy, boundary or hole, so those are unchecked.", "known_errors": "The search can miss a lower path or minimum. Eight random cases were searched again, harder and from another seed: seven gave the same within 2 meV, and one a top 16% higher. In cells 1.8 times as large, three cases on graphene and h-BN had tops and wells within 7%. The other functionals are at the main one's lattice constant, so part of their spread is strain. In graphene and h-BN, RPBE gains about 0.8 eV for each Å by which the sheet's bonds lengthen in all, which can be most of a low barrier, and rev-vdW-DF2 a third of that. On the chalcogenides that turns the relaxations' noise into up to 0.01 eV, or all of helium's well. ", "definitions": "Energies count from the free, relaxed gas and the empty sheet, unless they say otherwise. The path runs from above the sheet to below it. A height is that of the gas's centre of mass over the sheet's middle plane, as that lies about the opening. A well is a minimum in which the gas is whole, and none of its atoms lies within 1.2 times their covalent radii's sum of one of the sheet's. A minimum that fails that test counts as bonded, but for a noble gas's. The energy that is simply called the well's is that of the lowest before the path's first hump, or where the faces are alike, of any deeper one after its last, whose mirror image would come first. One within the opening is any between the first and last humps, and can lie outside the sheet. The contacts are the shortest, and the tightest for the atoms' covalent radii, and needn't be whole shells. An element's widening is the mean move, away from the gas and within the sheet's plane, of its atom that is nearest to the gas and any up to 0.3 Å further. A tilt is the angle of the line from its S to the mean of its H from the upward normal.", "empty_sheet": {"cell": "C66", "lattice_constant_A": 2.456, "faces_are_alike": true, "widest_straight_channel_radius_to_the_nuclei_A": 2.92, "buckling_A": 0.0, "cell_moment_muB": 0, "largest_opposed_moments_in_the_atoms'_spheres_muB": {"r²SCAN+rVV10": [0.58, -0.58], "HSE06+D3(BJ)": [0.58, -0.58], "rev-vdW-DF2": [0.51, -0.51], "RPBE+D3(0)": [0.52, -0.52]}, "about": "It was relaxed from the lowest form that an earlier search, in our DFT code, had found from starts near the plain cut. One whose atoms have hopped to other sites could be lower.", "largest_move_as_the_opening_relaxed_A": 0.09}, "free_gas": {"bonds_A": ["S–H 1.340", "S–H 1.340"], "moment_muB": 0}, "outcome": "There is no barrier to give, as the learned potential found no way on which the gas came through whole and left the sheet's atoms in their places. DFT didn't test that. The search met a minimum in which the gas has broken, 9.22 eV under the free gas in r²SCAN+rVV10, which includes any change in the sheet's own form. The barrier to that wasn't calculated.", "energies": {"well_over_the_free_gas_eV": {"r²SCAN+rVV10": -0.274, "HSE06+D3(BJ)": -0.289, "rev-vdW-DF2": -0.276, "RPBE+D3(0)": -0.268}, "bonded_minimum_over_the_free_gas_eV": {"r²SCAN+rVV10": -9.22, "HSE06+D3(BJ)": -9.72, "rev-vdW-DF2": -9.71, "RPBE+D3(0)": -9.41}}, "agreement": {"well_over_the_free_gas": "The 4 functionals span 0.021 eV (8% of r²SCAN+rVV10's value), and agree on the sign."}, "well": {"height_A": 2.32, "from_the_axis_A": 0.08, "tilt_degrees": 176, "own_bonds_A": ["S–H 1.346", "S–H 1.347"], "closest_contacts_A": ["H to C 2.41", "H to C 2.46"], "bader_charge_e": 0.0, "largest_move_of_a_sheet_atom_A": 0.02, "cell_moment_muB": 0, "largest_opposed_moments_in_the_atoms'_spheres_muB": {"r²SCAN+rVV10": [0.58, -0.58], "HSE06+D3(BJ)": [0.58, -0.58], "rev-vdW-DF2": [0.51, -0.51], "RPBE+D3(0)": [0.52, -0.52]}}, "bonded_minimum": {"height_A": 0.0, "from_the_axis_A": 1.13, "tilt_degrees": 90, "own_bonds_A": ["S–H 2.980", "S–H 2.980"], "closest_contacts_A": ["S to C 1.78", "S to C 1.78", "H to C 1.08", "H to C 1.08"], "bader_charge_e": 0.28, "largest_move_of_a_sheet_atom_A": 0.16, "cell_moment_muB": 0, "largest_opposed_moments_in_the_atoms'_spheres_muB": {"r²SCAN+rVV10": [0.55, -0.55], "HSE06+D3(BJ)": [0.55, -0.55], "rev-vdW-DF2": [0.52, -0.52], "RPBE+D3(0)": [0.52, -0.52]}}, "structures": {"about": "Cartesian positions in Å, from r²SCAN+rVV10, of the guest and then of 24 of the sheet's atoms about its way.", "cell": [[14.737, 0.0, 0.0], [-7.368, 12.762, 0.0], [0.0, 0.0, 14.0]], "empty": ["C -1.22 3.55 0.00", "C 0.00 2.92 0.00", "C -1.23 4.97 0.00", "C 2.46 -2.83 0.00", "C 2.53 -1.46 0.00", "C 2.53 1.46 0.00", "C 3.68 0.71 0.00", "C 1.22 3.55 0.00", "C 2.46 2.83 0.00", "C 1.23 4.97 0.00", "C 3.68 -0.71 0.00", "C -3.69 -3.55 0.00", "C -4.92 -1.42 0.00", "C -4.92 1.42 0.00", "C -3.68 0.71 0.00", "C -2.46 -2.83 0.00", "C -1.22 -3.55 0.00", "C -3.68 -0.71 0.00", "C -2.53 -1.46 0.00", "C -2.53 1.46 0.00", "C -3.69 3.55 0.00", "C -2.46 2.83 0.00", "C 0.00 -2.92 0.00", "C 1.22 -3.55 0.00"], "well": ["S -0.08 0.02 2.37", "H -0.03 1.01 1.46", "H 0.01 -0.91 1.40", "C -1.23 3.55 -0.01", "C 0.00 2.93 -0.01", "C -1.23 4.97 0.00", "C 2.46 -2.83 0.00", "C 2.53 -1.46 -0.01", "C 2.53 1.46 -0.01", "C 3.68 0.71 0.00", "C 1.23 3.55 -0.01", "C 2.46 2.83 0.00", "C 1.23 4.97 0.00", "C 3.68 -0.71 0.00", "C -3.69 -3.55 0.00", "C -4.92 -1.42 0.00", "C -4.92 1.42 0.00", "C -3.68 0.71 -0.01", "C -2.46 -2.83 -0.01", "C -1.23 -3.55 -0.01", "C -3.68 -0.71 -0.01", "C -2.53 -1.46 -0.01", "C -2.53 1.46 -0.02", "C -3.69 3.55 0.00", "C -2.46 2.83 -0.01", "C 0.00 -2.93 -0.01", "C 1.23 -3.55 -0.01"], "bonded_minimum": ["S 0.65 1.12 0.00", "H 0.07 -1.80 0.00", "H -1.59 -0.84 0.00", "C -1.15 3.48 0.00", "C 0.13 2.83 0.00", "C -1.18 4.91 0.00", "C 2.45 -2.86 0.00", "C 2.52 -1.49 0.00", "C 2.38 1.52 0.00", "C 3.59 0.74 0.00", "C 1.27 3.61 0.00", "C 2.49 2.91 0.00", "C 1.25 5.01 0.00", "C 3.63 -0.70 0.00", "C -3.69 -3.53 0.00", "C -4.94 -1.42 0.00", "C -4.94 1.41 0.00", "C -3.70 0.70 0.00", "C -2.46 -2.81 0.00", "C -1.21 -3.54 0.00", "C -3.71 -0.74 0.00", "C -2.50 -1.43 0.00", "C -2.55 1.44 0.00", "C -3.66 3.52 0.00", "C -2.42 2.80 0.00", "C 0.01 -2.88 0.00", "C 1.22 -3.58 0.00"]}, "run_times": ["r²SCAN+rVV10 relaxations of the perfect sheet's unit in VASP, at eight lattice constants (2 atoms): 292 s on 8 vCPUs (AMD EPYC).", "r²SCAN+rVV10 relaxation in VASP, with any trials of other spin states, 6 runs (66 to 69 atoms): 2,184 to 16,541 s each on 16 vCPUs (AMD EPYC).", "r²SCAN+rVV10 relaxation in VASP, with any trials of other spin states (3 atoms): 152 s on 8 vCPUs (AMD EPYC).", "a search for resting places and paths, by the learned potential PET-MAD-S 1.6 (69 atoms): 313 s on 8 vCPUs (AMD EPYC).", "single points in VASP, with any trials of other spin states, by r²SCAN+rVV10, rev-vdW-DF2, RPBE+D3(0), 3 runs (66 to 69 atoms): 6,444 to 8,683 s each on 16 vCPUs (AMD EPYC).", "single points in VASP, with any trials of other spin states, by r²SCAN+rVV10, HSE06+D3(BJ), 3 runs (66 to 69 atoms): 2,584 to 7,132 s each on 32 vCPUs (AMD EPYC).", "the guest's vibrations by finite differences, in r²SCAN+rVV10, in VASP (3 atoms): 660 s on 8 vCPUs (AMD EPYC).", "single points in VASP, with any trials of other spin states, by r²SCAN+rVV10, rev-vdW-DF2, RPBE+D3(0) (3 atoms): 156 s on 8 vCPUs (AMD EPYC).", "single points in VASP, with any trials of other spin states, by r²SCAN+rVV10, HSE06+D3(BJ) (3 atoms): 140 s on 8 vCPUs (AMD EPYC).", "single points in VASP, with any trials of other spin states, by r²SCAN+rVV10 (3 atoms): 59 s on 8 vCPUs (AMD EPYC)."]}